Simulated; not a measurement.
{"formula": "CuAuF4", "space_group": "I4/mcm", "property": "magnetic ground state among collinear orders", "method": {"name": "r²SCAN", "program": "dft", "known_error": "On oxides and halides that come out as metals without a U in our tests, it told rightly whether a magnet has a net moment or is an antiferromagnet in 25 of 44, and gave moments to 32 of 38 that have no magnetic order. Its competing phases and elements may have used any of our builds. Put on one zero, their energies agreed within 0.13 meV per atom in nine of ten, but about one magnetic run in fifty ended in another state."}, "notes": ["The moments are spins alone, and a site's is that within a sphere whose radius is about 0.4 of its atom's shortest bond.", "The values with spin–orbit coupling rest on a further run, with no atom moved and the spins started along c. All the others leave it out.", "The polarisation is averaged over about 0.1 eV, and is negative since it favours the spin of the negative moments.", "Without a U, r²SCAN can turn an insulating oxide or halide with moments into a metal.", "r²SCAN can give a metal moments that are too large, or that the real one lacks, and can choose the wrong order."], "caution": "Some of these results are doubtful; see the notes after them.", "structure": {"cell": {"a": 5.292, "c": 10.538}, "sites": [["Cu", "4a", 0, 0, 0.25], ["Au", "4d", 0, 0.5, 0], ["F", "16l", 0.1834, 0.6834, 0.1409]], "relaxed_in": "r²SCAN", "starting_structure": "a calculated one from the Open Quantum Materials Database"}, "values": {"magnetic_order": "ferrimagnetic", "kind_of_order_is_decided_in_this_method": true, "net_moment_μB_per_formula_unit": 0.0, "site_moments_μB": {"Cu": 0.37, "Au": -0.23}, "spin_polarisation_at_fermi_level_percent": -100, "whole_band_gap_of_the_insulating_spin_eV": 0.67, "with_spin_orbit": {"sizes_of_spin_moments_μB": {"Cu": 0.3, "Au": 0.19}}, "without_it_on_the_same_k_points": {"sizes_of_spin_moments_μB": {"Cu": 0.36, "Au": 0.23}}, "list_of_orders": [{"order": "the ground state's order (spins opposed in all of the Au–Cu pairs at 3.73 Å, none of the Cu–Cu pairs at 3.74 Å and none at 5.27 Å)", "energy_meV_per_magnetic_atom": 0}, {"order": "spins opposed in none of the Cu–Cu pairs at 3.74 Å and all at 5.27 Å (0.3 μB on Cu and no moment on Au)", "energy_meV_per_magnetic_atom": 7.1}, {"order": "spins opposed in all of the Cu–Cu pairs at 3.74 Å and all at 5.27 Å (0.2 μB on Cu and no moment on Au)", "energy_meV_per_magnetic_atom": 8.7}]}, "ground_state": {"method": "r²SCAN", "program": "dft", "energy_above_hull_meV_per_atom": 194}, "notes_on_the_results": {"notes": ["By their coarse meshes of k-points, the list's energies can be several meV off.", "Spins are opposed in all of the Au–Cu pairs at 3.73 Å and in none of the Au–Au pairs at 3.74 Å.", "This is the lowest state found from ten collinear starts. The list's distances and energies, per Cu or Au atom, are from rougher runs with fewer k-points, on the structure relaxed from parallel spins. Some spins of a parallel start turned over by themselves, so there is no relaxed parallel state to compare with. The list leaves out the state without moments, which lies at +9.4.", "It is a half-metal, with its gap in the spin of the positive moments.", "Spin–orbit coupling takes the ground state's density of states at the Fermi level from 0.27 to 0.43 per eV per atom."]}}